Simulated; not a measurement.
{"formula": "Tl2SrNb2O7", "space_group": "C2/m", "property": "spin–orbit splittings at the band edges", "method": {"name": "r²SCAN with spin–orbit coupling", "program": "dft", "known_error": "In our tests on 11 semiconductors with no atom heavier than tellurium, r²SCAN's split-off energies were typically 5% under the measured ones (in Carrier and Wei, arXiv:cond-mat/0403409), while its gaps are usually too narrow, and its spin splittings have had only one test against measurement (Sakano et al., arXiv:1205.3005)."}, "notes": ["The bands, and so the gap, were made self-consistent with spin–orbit coupling, with no atom moved.", "The crystal has an inversion, which with time reversal keeps every level twofold, so no band's spins are split.", "Coordinates of k are in the reciprocal axes of the conventional cell.", "The remaining notes are on the crystal's structure and ground state.", "The gap in r²SCAN+rVV10 is typically 20 to 30% too narrow, by our tests."], "values": {"r²SCAN_gap_without_the_coupling_eV": 1.81, "r²SCAN_gap_with_the_coupling_eV": 1.8, "valence_top_at": "zone-boundary point k = (0.5, 0.5, −0.5)", "conduction_bottom_at": "Γ", "valence_spin_splitting_meV": 0, "valence_spin_splitting_coefficient_α_eV_Å": 0, "conduction_spin_splitting_meV": 0, "conduction_spin_splitting_coefficient_α_eV_Å": 0}, "structure": {"cell": {"a": 5.648, "b": 5.617, "c": 11.442, "beta": 100.63}, "sites": [["Tl", "4i", 0.1884, 0, 0.3945], ["Sr", "2a", 0, 0, 0], ["Nb", "4i", 0.4152, 0, 0.8145], ["O", "2b", 0, 0.5, 0], ["O", "4i", 0.3798, 0, 0.6497], ["O", "8j", 0.1907, 0.2523, 0.8325]], "relaxed_in": "r²SCAN+rVV10", "starting_structure": "a calculated one from the Alexandria database"}, "ground_state": {"method": "r²SCAN+rVV10", "program": "dft", "energy_above_hull_meV_per_atom": 0, "magnetic_order": "none"}, "notes_on_the_results": {"notes": ["Without the coupling, neither edge is a threefold level that lies clear of the other bands, so no split-off energy is given."]}, "run_times": {"this_property": ["r²SCAN single point, 2 runs (12 atoms): 15 s (48 k-points) and 32 s (256 k-points) on 4 vCPUs (Intel Xeon).", "r²SCAN single point with band energies (12 atoms, 48 k-points, bands at 103 k-points): 9 s on 16 vCPUs (Intel Xeon).", "r²SCAN single point with band energies (12 atoms, 48 k-points, bands at 28 k-points): 15 s on 4 vCPUs (Intel Xeon).", "r²SCAN+SOC single point with band energies (12 atoms, 48 k-points, with a search for the band edges over many further k-points): 28 s on 16 vCPUs (Intel Xeon).", "Together these used 14 vCPU-minutes."]}}